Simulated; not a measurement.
{"formula": "LiScO2", "space_group": "I4_1/amd", "property": "point defect", "of": {"defect": "Sc vacancy"}, "method": {"name": "r²SCAN supercell at one k-point, searched from several starting structures in PBEsol, corrected for its size, and set against HSE06's band edges", "program": "VASP 6.6.1, with our DFT code for the band edges and the permittivity, and pydefect 0.10.1 for the correction", "known_error": "This sort of defect wasn't checked systematically, but donors' levels deeper than 0.1 eV were 0.4 eV from measured ones on average, and anion vacancies' 0.6 eV, and localised holes were up to 0.8 eV too deep; formation energies were 0.5 eV off for Schottky and Frenkel pairs, nearly all in halides, and a like calculation of neutral oxygen vacancies was 0.8 eV off."}, "notes": ["Charges from +3 to −3 were calculated, in a supercell of 96 atoms whose images lie 10.0 Å apart. There, at one mean-value k-point, away from Γ, VASP relaxed 49 defect structures with PBEsol, and then, with r²SCAN, the best at each charge that the defect held. A relaxation stops, often at its first step in the second functional, once it is predicted to gain under 4 meV more in the first or 8 meV in the second, and that gain is counted. One that runs out of steps may have up to 50 meV left. The size correction (after Kumagai and Oba) uses a static permittivity of 17 to 35 by axis.", "At a charge of −1 or above, the vacancy's holes can bond the anions around it in many ways. So further starting structures brought those anions together, or moved one towards the empty site. The most promising new structures, if any, were also relaxed in r²SCAN, and count where it finds them clearly lower. A still lower one isn't ruled out.", "The remaining notes are on the crystal's structure and ground state.", "The gap in r²SCAN is typically 20 to 30% too narrow, by our tests."], "caution": "Some of these results are doubtful; see the notes after them.", "structure": {"origin_choice": 2, "cell": {"a": 4.18, "c": 9.277}, "sites": [["Li", "4a", 0, 0.75, 0.125], ["Sc", "4b", 0, 0.25, 0.375], ["O", "8e", 0, 0.25, 0.1461]], "relaxed_in": "r²SCAN", "starting_structure": "a calculated one from the Materials Project"}, "values": {"host_band_gap_eV": 5.75, "stable_charges": [1, -2, -3], "further_charges_may_be_stable": true, "transition_levels": [{"charges": "+1/-2", "above_valence_band_eV": null, "below_conduction_band_eV": null}, {"charges": "-2/-3", "above_valence_band_eV": 1.75, "below_conduction_band_eV": 4.01, "kind": "hole localised at the defect"}], "formation_energy_with_fermi_level_at_valence_band_top_eV": {"+1": 4.33, "0": 5.63, "-1": 7.26, "-2": 7.77, "-3": 9.51}, "formation_energy_with_fermi_level_in_mid_gap_eV": 0.88, "growth_for_these_energies": {"favours_the_defect": "most", "chemical_potentials_from_elements_at_0_K_eV": {"Sc": -8.37}, "in_equilibrium_with": ["O₂ gas at 1000 K and 1 bar", "solid Li₂O from the Materials Project"]}, "opposite_growth": {"chemical_potentials_from_elements_at_0_K_eV": {"Sc": 0.0}, "in_equilibrium_with": ["elemental Sc"], "adds_to_formation_energy_eV": 8.37}, "unpaired_electrons": {"+1": 0, "-2": 1, "-3": 0}, "capture_of_a_carrier": {"charge_before": -2, "captures": "electron", "zero_phonon_line_eV": 4.01, "relaxation_energy_eV": 1.42, "mean_phonon_energy_meV": 58, "huang_rhys_factor": 24.5, "classical_barrier_to_nonradiative_capture_eV": 1.19, "emission_peak_if_radiative_eV": 2.59, "emission_width_at_300_K_eV": 0.75}}, "ground_state": {"method": "r²SCAN", "program": "our DFT code", "energy_above_hull_meV_per_atom": 0, "magnetic_order": "none"}, "notes_on_the_results": {"notes": ["Aligned by the mean electrostatic potential, HSE06's valence-band top lies 0.72 eV below r²SCAN's, and its conduction-band bottom 0.49 eV above r²SCAN's, whose gap is 4.55 eV with the supercell's settings. Unless it is said below, a deep level stays put while those edges move, so its depth changes by that edge's shift.", "The level (+1/−2) isn't settled, since if the localised hole comes out too deep, it comes out too near the valence band. The crossing (+1/−3) doesn't depend on that, and lies 1.30 eV above the valence-band top. At the level (−2/−3) the hole is localised on a single O (one with 3 Li and 2 Sc neighbours). Its energy is taken from the orbital that it empties, in the distorted cell with that orbital filled, since r²SCAN would spread it out, and moves with the valence-band top from r²SCAN to HSE06.", "At a charge of −3, its 6 nearest O (at first 2.11 Å away) move about 0.15 Å outwards. At a charge of +1, one O atom nearby moves 1.6 Å towards the site, and then has 2 O at 1.48 Å. At a charge of −2 the defect has the localised hole. 78% of its orbital is on one O. The O's 3 bonds to Li, of 1.99 to 2.05 Å, lengthen by between 0.02 and 0.59 Å, and its 2 bonds to Sc, of 2.01 Å, lengthen by 0.14 Å. The O moves 0.26 Å relative to those neighbours.", "At a charge of −1 it or the atoms near it can rearrange, but the best such structure that was found misses being stable by 0.64 eV where it comes nearest: its 6 nearest O (at first 2.11 Å away) move by up to 0.3 Å outwards and 0.5 Å inwards, and two O have formed a bond of 1.54 Å.", "At a charge of −2 the defect can capture an electron from the conduction-band bottom, which frees 4.01 eV. The atoms then move, by 2.2 amu^½ Å in mass-weighted distance, and give 1.42 eV to phonons, so the emission peaks at 2.59 eV. Of that relaxation, 0.38 eV is the correction for the cell's size, mostly for the ions' polarisation beyond it. The motion and its forces are only those within the cell. By the forces that set off that motion, the phonons' mean energy is 58 meV, and so the Huang–Rhys factor is 25. That makes the band 0.67 eV wide at half its height in the cold, and 0.75 eV at 300 K. The two states' parabolas cross 1.2 eV up, which is the classical barrier to capture without light. Any error in HSE06's gap passes into these energies. Stiff modes rule the phonons' mean energy, so the Huang–Rhys factor is a lower bound. The electron is taken from its band's edge, though by this method it first traps itself in this crystal, by 0.19 eV, which would lower the zero-phonon line by as much. In our tests in GaN, this method's emission peaks were 0.15 to 0.9 eV too low.", "These further numbers aren't settled. States at a charge of +3 and +2 aren't counted, since this method can't put a further, loosely held hole on the same footing as the trapped first one. If they are counted, then by r²SCAN's own states, at +3, +2, +1, 0, −1, −2 and −3, without the trapped one, (+3/+2) lies 0.06 eV above the valence-band top, and (+2/+1) lies 0.64 eV above the valence-band top.", "With the Fermi level at the conduction-band bottom, Li on Sc's site and a distant vacancy of Li together cost 1.2 eV less, so there this vacancy may turn into such a pair. By this method a hole also traps itself in the perfect crystal, by 0.43 eV, so no more than the rest of its depth binds it to the defect.", "These numbers aren't settled, and are only for information. Counted from the valence-band top, the runs put the level (+1/−2) at 1.15 eV.", "O₂ is taken as no richer than at 1000 K and 1 bar, and all else is at 0 K. With the Fermi level less than 2.58 eV below the conduction-band bottom its energy is below zero, so it would form until it had pushed the Fermi level back.", "Only the nearest neighbours are listed, so longer bonds may be left out. HSE06 often makes so wide a gap too narrow, by a few tenths of an eV or, in the widest, by over 2 eV, so levels may lie further from one edge or both than is given, and one just inside the true gap may be missed. The edges' error also passes into the formation energies of charged states, and of those with a shallow or localised carrier.", "The remaining notes are on the crystal's structure and ground state.", "Learned potentials relaxed some other structures of this formula and put them higher, and DFT didn't calculate them, so one may still be lower."]}, "run_times": {"this_property": ["Our DFT code, r²SCAN single point (8 atoms, 128 k-points): 4 s on 4 vCPUs (Intel Xeon 6975P-C).", "Our DFT code, HSE06 single point with band energies (8 atoms, 75 k-points, bands at 2 k-points): 14 s on 16 vCPUs (Intel Xeon).", "Our DFT code, r²SCAN single point with band energies (8 atoms, 245 k-points, bands at 4 k-points): 10 s on 4 vCPUs (Intel Xeon).", "Our DFT code, r²SCAN DFPT Γ-point phonons, permittivity and Born charges with their ground state (8 atoms, 128 k-points, further k-points of its own for the field's response): 22 s on 4 vCPUs (AMD EPYC).", "pydefect, finite-size charge corrections, 60 runs: 2 to 11 s each on 4 vCPUs, summing to 2.5 min.", "Its runs, timed or not, include those on the perfect crystal, and any on an element, but not those behind its hull of competing phases."]}}